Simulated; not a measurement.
{"formula": "FeIrO5", "space_group": "P-1", "property": "band gap", "method": {"name": "HSE06, without phonons or spin–orbit coupling", "program": "dft", "known_error": "In our tests HSE06 left no gap in two magnets that are measured to have one of about 1 eV or more."}, "notes": ["The calculation keeps the crystal's symmetry, so it could miss a gap that needs orbitals or charges to order, or atoms to pair.", "Spin–orbit coupling, which is left out, can open a gap in a partly filled 4d or 5d shell.", "An atomic sphere holds only a third to three quarters of a 4d or 5d ion's spin.", "The remaining notes are on the crystal's structure and ground state.", "The magnetic orders were compared without spin–orbit coupling, which is strong on Ir, and can change which is lowest.", "r²SCAN+U can choose the wrong magnetic order, or give one to a crystal that really has none."], "caution": "Some of these results are doubtful; see the notes after them.", "values": {"band_gap_eV": 0.0, "sizes_of_the_largest_moments_within_atomic_spheres_μB": {"Fe": 3.89, "Ir": 0.48, "O": 0.26}}, "structure": {"cell": {"a": 5.017, "b": 5.163, "c": 6.961, "alpha": 108.87, "beta": 96.81, "gamma": 106.89}, "sites": [["Fe", "2i", 0.4787, 0.263, 0.776], ["Ir", "1a", 0, 0, 0], ["Ir", "1g", 0, 0.5, 0.5], ["O", "2i", 0.1533, 0.8574, 0.7546], ["O", "2i", 0.1539, 0.3061, 0.6312], ["O", "2i", 0.2227, 0.875, 0.1462], ["O", "2i", 0.3264, 0.3284, 0.0389], ["O", "2i", 0.3467, 0.661, 0.4403]], "relaxed_in": "r²SCAN+U (U = 2.5 eV on Fe)", "starting_structure": "a calculated one from the Alexandria database"}, "ground_state": {"method": "r²SCAN+U", "program": "dft", "energy_above_hull_meV_per_atom": 175, "band_gap_eV": 0.0, "band_gap_with_spin_orbit_eV": 0.0, "magnetic_order": "ferrimagnetic"}, "notes_on_the_results": {"notes": ["It isn't counted as a half-metal in HSE06: the majority spin has a gap of 0.99 eV, but the Fermi level lies at or beyond its lower edge.", "HSE06's run for the gap ends with other moments than the ground state's: the net moment per formula unit goes from 3.60 to 3.99 μB.", "The remaining notes are on the crystal's structure and ground state.", "The crystal's relaxation moved far from the starting structure.", "The crystal's relaxation began in space group C2/c with 14 atoms in the primitive cell, and didn't keep that symmetry.", "The crystal comes out as a metal with its U, which suits insulators: a U favours moments, and an order of charges or orbitals that would open a gap can be missed."]}, "run_times": {"this_property": ["HSE06 single point with band energies, 2 runs (14 atoms, 120 k-points, bands at 14 k-points, spin-polarised): 2.3 to 2.6 min each on 16 vCPUs (AMD EPYC).", "PBEsol+U single point, 7 runs (14 atoms, 18 k-points, spin-polarised): 8 to 11 s each on 4 vCPUs (AMD EPYC), summing to 65 s.", "PBEsol+U search for the lowest filling of the orbitals (14 atoms, 18 k-points, spin-polarised, light settings): 48 s on 4 vCPUs (AMD EPYC).", "Together these used 86 vCPU-minutes."]}}